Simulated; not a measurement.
{"formula": "Sr3IrSb3", "space_group": "C2/m", "property": "Mössbauer parameters", "of": {"nucleus": "121Sb"}, "method": {"name": "r²SCAN+rVV10", "program": "dft", "known_error": "In our tests its isomer shifts missed 16 measured ones by 0.5 mm/s on average, and its quadrupole couplings missed 83 measured ones of various elements, three of them Sb's, by 10% in the median."}, "notes": ["The parameters are for atoms at rest. Velocities are for the γ ray of 37.13 keV. The coupling is eQVzz, for the ground level's tabulated quadrupole moment Q of −543 mb (Stone, IAEA, INDC(NDS)-0833, 2021). A site's number counts its element's sites in the structure's order.", "The isomer shift is against InSb, from the density at the nucleus by a straight line that is fitted to the measured shifts of 16 sites. In our tests that line put InSb itself at +0.47 mm/s, and not at zero. How well it ranks similar crystals hasn't been tested.", "Spin–orbit coupling is left out, which can move the gradients at and beside Ir and Sb. In our tests it moved some heavy elements' by next to nothing, and Bi's in Bi₂Se₃ by over half."], "values": {"sites": {"Sb1": {"isomer_shift_mm_per_s": 1.1, "quadrupole_coupling_mm_per_s": -7.51, "Vzz_1e21_V_per_m2": 17.1, "asymmetry": 0.21, "Vzz_axis": "at 85° to its shortest bond (to Ir)"}, "Sb2": {"isomer_shift_mm_per_s": 1.09, "quadrupole_coupling_mm_per_s": -3.87, "Vzz_1e21_V_per_m2": 8.84, "asymmetry": 0.27, "Vzz_axis": "towards a neighbouring Ir"}, "Sb3": {"isomer_shift_mm_per_s": 0.51, "quadrupole_coupling_mm_per_s": -18.54, "Vzz_1e21_V_per_m2": 42.3, "asymmetry": 0, "Vzz_axis": "towards a neighbouring Sb"}}, "mean_isomer_shift_mm_per_s": 0.9}, "structure": {"cell": {"a": 12.02, "b": 4.514, "c": 16.343, "beta": 107.89}, "sites": [["Sr", "4i", 0.027, 0, 0.2395], ["Sr", "4i", 0.1807, 0, 0.0829], ["Sr", "4i", 0.3889, 0, 0.3934], ["Ir", "4i", 0.3234, 0, 0.6054], ["Sb", "4i", 0.1365, 0, 0.4598], ["Sb", "4i", 0.2497, 0, 0.7437], ["Sb", "4i", 0.4472, 0, 0.0675]], "relaxed_in": "r²SCAN+rVV10", "starting_structure": "a calculated one from the Alexandria database"}, "ground_state": {"method": "r²SCAN+rVV10", "program": "dft", "energy_above_hull_meV_per_atom": 106, "magnetic_order": "none"}, "notes_on_the_results": {"notes": ["By Löwdin's projections, Sb1's valence shell holds 1.51 s and 3.39 p electrons, of which the p orbital along the axis of Vzz holds 1.05 electrons, and the two across it 1.17 each on average; Sb2's valence shell holds 1.48 s and 3.81 p electrons, of which the p orbital along the axis of Vzz holds 1.20 electrons, and the two across it 1.31 each on average; Sb3's valence shell holds 1.51 s and 3.72 p electrons, of which the p orbital along the axis of Vzz holds 0.94 electrons, and the two across it 1.39 each on average. These counts move charge from anions to cations, so they compare only between sites with like neighbours, and to about 0.03 electron. In our tests such counts followed large changes of a gradient, but not always those of about 10%. In a few test crystals an s electron was worth about −19 mm/s of shift, and a p electron +1."]}, "run_times": {"this_property": ["r²SCAN+rVV10 single point with electric field gradients, 2 runs (14 atoms): 34 s (480 k-points) and 37 s (225 k-points) on 16 vCPUs (Intel Xeon).", "r²SCAN+rVV10 single point (14 atoms, 225 k-points): 40 s on 16 vCPUs (Intel Xeon).", "Together these used 30 vCPU-minutes."]}}